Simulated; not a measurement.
{"formula": "Ba2SrCu3O6", "space_group": "P4/mmm", "property": "band gap", "method": {"name": "HSE06, without phonons or spin–orbit coupling", "program": "dft", "known_error": "In our tests HSE06 left no gap in two magnets that are measured to have one of about 1 eV or more."}, "notes": ["The calculation keeps the crystal's symmetry, so it could miss a gap that needs orbitals or charges to order, or atoms to pair.", "The remaining notes are on the crystal's structure and ground state.", "Without a U, r²SCAN can turn an insulating oxide or halide with moments into a metal.", "r²SCAN can give a metal moments that are too large, or that the real one lacks, and can choose the wrong order."], "structure": {"cell": {"a": 3.859, "c": 12.359}, "sites": [["Ba", "2g", 0, 0, 0.3005], ["Sr", "1a", 0, 0, 0], ["Cu", "1d", 0.5, 0.5, 0.5], ["Cu", "2h", 0.5, 0.5, 0.1422], ["O", "2h", 0.5, 0.5, 0.3581], ["O", "4i", 0, 0.5, 0.139]], "relaxed_in": "r²SCAN", "starting_structure": "a calculated one, made by putting other elements into a structure from the Materials Project or the Crystallography Open Database and relaxing it with the learned potential PET-OMat"}, "values": {"band_gap_eV": 0.0, "sizes_of_the_largest_moments_within_atomic_spheres_μB": {"Cu": 0.57, "O": 0.18}}, "ground_state": {"method": "r²SCAN", "program": "dft", "energy_above_hull_meV_per_atom": 33, "band_gap_eV": 0.0, "magnetic_order": "antiferromagnetic"}, "run_times": {"this_property": ["HSE06 single point with band energies, 2 runs (24 atoms, 75 k-points, bands at 5 k-points, spin-polarised): 8.8 to 15 min each on 32 vCPUs (AMD EPYC).", "PBEsol+U single point, 2 runs (24 atoms, 9 k-points, spin-polarised): 8 to 13 s each on 4 vCPUs (AMD EPYC).", "PBEsol+U search for the lowest filling of the orbitals (24 atoms, 9 k-points, spin-polarised, light settings): 81 s on 4 vCPUs (AMD EPYC).", "Together these used 13 vCPU-hours."]}}